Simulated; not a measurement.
{"formula": "Ca2GaBiSb", "space_group": "Pmmn", "property": "magnetic ground state among collinear orders", "method": {"name": "r²SCAN+rVV10", "program": "dft", "known_error": "On metals with no moment on V to Ni or in an f shell in our tests, it told rightly whether a magnet has a net moment or is an antiferromagnet in 4 of 7, gave moments to 7 of 18 that have no magnetic order, and made weak magnets' moments several times too large. Its competing phases and elements may have used any of our builds. Put on one zero, their energies agreed within 0.13 meV per atom in nine of ten, but about one magnetic run in fifty ended in another state."}, "notes": ["The moments are spins alone, and a site's is that within a sphere whose radius is about 0.4 of its atom's shortest bond.", "The values leave out spin–orbit coupling."], "caution": "Some of these results are doubtful; see the notes after them.", "structure": {"origin_choice": 2, "cell": {"a": 4.472, "b": 8.762, "c": 7.262}, "sites": [["Ca", "4e", 0.25, 0.5268, 0.2432], ["Ga", "2a", 0.25, 0.25, 0.5721], ["Bi", "2b", 0.25, 0.75, 0.6541], ["Sb", "2a", 0.25, 0.25, 0.9372]], "relaxed_in": "r²SCAN+rVV10", "starting_structure": "a calculated one from the Alexandria database"}, "values": {"magnetic_order": "antiferromagnetic", "kind_of_order_is_decided_in_this_method": true, "net_moment_μB_per_formula_unit": 0.0, "site_moments_μB": {"Ga": [0.09, -0.09]}, "list_of_orders": [{"order": "the ground state's order", "energy_meV_per_magnetic_atom": -14.0}, {"order": "no moments", "energy_meV_per_magnetic_atom": 0}]}, "ground_state": {"method": "r²SCAN+rVV10", "program": "dft", "energy_above_hull_meV_per_atom": 99}, "notes_on_the_results": {"notes": ["By their coarse meshes of k-points, the list's energies can be several meV off.", "Spins are opposed in all of the Ga–Ga pairs at 4.47 Å and in half at 5.03 Å. The spins form alternating (102) layers, 2.8 Å apart. Only some starts reach its moments, and DFT often gives such a metal moments that the real one lacks, so this one's may not be real.", "This is the lowest state found from seven collinear starts. The list's distances and energies, per Ga, are from rougher runs with fewer k-points, on the structure relaxed from parallel spins. With the two compared states relaxed and with the full k-points, this state lies 12.9 meV per Ga below the state without moments."]}}